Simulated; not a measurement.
{"material": "amorphous Be₀.₅Hf₀.₅O₀.₉₁N₀.₃₉ on GaN", "family": "amorphous insulators on GaN and silicon carbide", "design": {"channel": "GaN", "host": "Be", "guest": "Hf", "share": 0.5, "nitrogen": 0.3}, "what": "one cell of amorphous Be₀.₅Hf₀.₅O₀.₉₁N₀.₃₉", "formula": "Be26Hf26N20O48", "method": "Quenched from the melt with the learned potential PET-MAD, which also gave the vibrations, and relaxed with its cell in r²SCAN (our DFT code). The gap with vibrations is from one snapshot, so its difference from the gap at rest is noisy. A gap is at Γ. It passes over one filled level for every 20 anions, and up to as many empty ones that are spread over fewer than ten atoms. The optical permittivity is from r²SCAN in VASP.", "check_against_measurements": {"summary": "Barriers for holes were compared with 18 photoemission values from three groups, mostly of simple oxides on GaN. A change of insulator within one group's values was 0.63 eV off, against 1.03 eV for predicting no change, but among the metal oxides alone it was hardly better than predicting no change. Barriers for electrons failed the same check (1.6 eV off, no better than no change), and oxynitrides, the interface's own dipole and the other properties are unchecked.", "properties": {"barrier for holes": {"bar": "missed, with an error in a change of 0.63 eV, where 0.5 was allowed and predicting no change gives 1.03", "least_change_taken_as_resolved": "0.65 eV"}}, "failed": {"barrier for electrons": "an error in a change of 1.63 eV, against a bar of 0.50 and 1.60 for predicting no change"}}, "known_limit": "Against 12 measured cases on GaN and SiC, ten of this method's conduction edges were within about 0.8 eV, as often high as low. MgO's was about 3 eV too low, and that of an oxide of Al and Ti 1.5 eV too high. So a change in the barrier for electrons between insulators was no better than predicting none.", "caveats": ["By our own rule, a cell is partly crystallised if its cations' strongest Bragg peak is over half a perfect crystal's. Glassy ones have 0.15 to 0.4 of it, and some lie between.", "The hybrid's gaps of these glasses can miss those of real films by about 2 eV either way. Silica's is 9.9 eV against a measured 8.9 (Afanas'ev and Stesmans, 2000), and MgO's barriers on GaN are 2.3 eV for holes and 0.1 for electrons, against a measured 1.2 and 2.8 (Supardan and colleagues, 2019)."], "quench_ps": 14.4, "partly_crystallised": false, "density_g_cm3": 7.072, "optical_permittivity_zz": 4.308, "gap_ev": {"r2scan": 3.425, "hse06": 4.26, "dielectric_dependent_pbe0": 4.861, "dielectric_dependent_pbe0_with_vibrations": 4.538}, "cations": {"Be": {"anions_around": 3.269, "median_bond_angstrom": 1.61}, "Hf": {"anions_around": 6.038, "median_bond_angstrom": 2.134}}, "largest_force_left_ev_angstrom": 0.039, "structure_from_learned_potential": {"lattice_angstrom": [[11.156, 0.0, 0.0], [0.0, 11.156, 0.0], [0.0, 0.0, 11.156]], "sites_fractional": [["O", 0.6513, 0.0169, 0.9966], ["Be", 0.0818, 0.8559, 0.8024], ["O", 0.197, 0.7846, 0.166], ["O", 0.5288, 0.5122, 0.7342], ["Be", 0.287, 0.9671, 0.2859], ["O", 0.9474, 0.1605, 0.3657], ["Be", 0.9887, 0.1922, 0.5957], ["Hf", 0.554, 0.0054, 0.7108], ["O", 0.4818, 0.6521, 0.1131], ["Be", 0.0486, 0.3214, 0.1378], ["Hf", 0.2435, 0.3384, 0.589], ["O", 0.255, 0.0761, 0.9027], ["N", 0.2191, 0.5635, 0.3083], ["Hf", 0.2215, 0.6824, 0.7093], ["O", 0.0272, 0.9564, 0.3866], ["N", 0.9993, 0.0517, 0.6221], ["N", 0.261, 0.9821, 0.4367], ["O", 0.8364, 0.1539, 0.8735], ["Hf", 0.2509, 0.1426, 0.0696], ["Be", 0.6455, 0.1957, 0.2279], ["O", 0.9188, 0.2389, 0.1145], ["O", 0.8472, 0.8395, 0.763], ["O", 0.7865, 0.5823, 0.1915], ["O", 0.5001, 0.0611, 0.4703], ["O", 0.5797, 0.6399, 0.8962], ["Be", 0.5045, 0.5615, 0.2125], ["Hf", 0.479, 0.3393, 0.0625], ["Hf", 0.5229, 0.4569, 0.5636], ["Be", 0.5756, 0.1326, 0.9834], ["Be", 0.6826, 0.3194, 0.3858], ["O", 0.114, 0.4507, 0.5043], ["Hf", 0.1728, 0.0626, 0.7445], ["N", 0.6824, 0.7937, 0.0429], ["Be", 0.4077, 0.4435, 0.7701], ["Hf", 0.8135, 0.4122, 0.1234], ["O", 0.3771, 0.7262, 0.768], ["N", 0.6137, 0.8615, 0.6038], ["Be", 0.3679, 0.0397, 0.53], ["N", 0.1765, 0.0386, 0.205], ["Hf", 0.3464, 0.6415, 0.4179], ["O", 0.0205, 0.6919, 0.0305], ["N", 0.2144, 0.7048, 0.5232], ["O", 0.4975, 0.6411, 0.547], ["Hf", 0.8017, 0.7759, 0.5789], ["N", 0.7154, 0.7239, 0.426], ["Hf", 0.8439, 0.7116, 0.0755], ["O", 0.1144, 0.3057, 0.2792], ["Be", 0.5705, 0.6934, 0.4228], ["N", 0.5354, 0.8761, 0.8363], ["Be", 0.8811, 0.2352, 0.9725], ["Be", 0.8151, 0.704, 0.8002], ["O", 0.914, 0.5208, 0.4278], ["O", 0.6083, 0.9094, 0.2637], ["O", 0.9816, 0.7528, 0.5339], ["N", 0.797, 0.3412, 0.2935], ["Hf", 0.1278, 0.8804, 0.5299], ["Be", 0.362, 0.6488, 0.0323], ["O", 0.3395, 0.2606, 0.1703], ["O", 0.2719, 0.4993, 0.7283], ["O", 0.5598, 0.5723, 0.3388], ["O", 0.8542, 0.3703, 0.9439], ["O", 0.0739, 0.7183, 0.8081], ["Be", 0.6213, 0.8895, 0.9491], ["Hf", 0.6862, 0.4966, 0.8531], ["O", 0.7505, 0.1055, 0.2439], ["N", 0.3172, 0.234, 0.4238], ["O", 0.6441, 0.4435, 0.0256], ["Hf", 0.0504, 0.8801, 0.2209], ["Hf", 0.1313, 0.603, 0.1444], ["O", 0.4234, 0.3307, 0.6579], ["Be", 0.3082, 0.8396, 0.1081], ["Be", 0.4628, 0.1852, 0.4076], ["Be", 0.0186, 0.6357, 0.9023], ["N", 0.7352, 0.6465, 0.6943], ["O", 0.016, 0.7081, 0.2823], ["O", 0.8062, 0.9618, 0.4771], ["O", 0.0993, 0.2329, 0.5198], ["Hf", 0.6365, 0.9381, 0.4409], ["O", 0.6185, 0.2265, 0.0958], ["O", 0.3666, 0.4627, 0.4653], ["Be", 0.5826, 0.6921, 0.0233], ["Hf", 0.8805, 0.0166, 0.7613], ["O", 0.0517, 0.4978, 0.8693], ["Be", 0.9216, 0.0338, 0.4472], ["Hf", 0.2093, 0.4144, 0.9053], ["O", 0.0379, 0.9777, 0.8525], ["N", 0.8441, 0.6044, 0.9071], ["O", 0.8913, 0.2924, 0.5767], ["Hf", 0.3878, 0.2001, 0.8157], ["O", 0.4395, 0.4434, 0.2055], ["N", 0.6852, 0.4107, 0.4998], ["N", 0.3971, 0.3725, 0.899], ["O", 0.3809, 0.9198, 0.1963], ["N", 0.3755, 0.0636, 0.6786], ["O", 0.5754, 0.1664, 0.8353], ["O", 0.7178, 0.3434, 0.7417], ["N", 0.255, 0.5499, 0.0233], ["Be", 0.4082, 0.8167, 0.872], ["Be", 0.7117, 0.2004, 0.786], ["Be", 0.7668, 0.3508, 0.6113], ["Hf", 0.7321, 0.955, 0.1413], ["N", 0.2065, 0.255, 0.7498], ["O", 0.4309, 0.1566, 0.0001], ["O", 0.7219, 0.0854, 0.6915], ["O", 0.1428, 0.2848, 0.0289], ["N", 0.8971, 0.8855, 0.1328], ["N", 0.1841, 0.8789, 0.6993], ["O", 0.5748, 0.2419, 0.3423], ["Be", 0.4834, 0.8538, 0.2572], ["Be", 0.8594, 0.1958, 0.2506], ["O", 0.4618, 0.7771, 0.3695], ["Hf", 0.0682, 0.6186, 0.4307], ["Be", 0.9236, 0.4773, 0.8996], ["Hf", 0.7458, 0.5534, 0.3709], ["Hf", 0.1529, 0.1286, 0.371], ["Hf", 0.5598, 0.7141, 0.7194], ["Hf", 0.9732, 0.3456, 0.421], ["Hf", 0.2936, 0.3787, 0.3026], ["O", 0.9988, 0.4593, 0.1388], ["O", 0.348, 0.7863, 0.9895]]}, "structure_after_r2scan": {"lattice_angstrom": [[11.079, 0.037, 0.015], [0.037, 11.209, 0.062], [0.015, 0.062, 11.199]], "sites_fractional": [["O", 0.6487, 0.0167, 0.9927], ["Be", 0.0856, 0.852, 0.8073], ["O", 0.1973, 0.7846, 0.1631], ["O", 0.529, 0.511, 0.7371], ["Be", 0.2873, 0.9669, 0.2882], ["O", 0.9481, 0.1626, 0.3549], ["Be", 0.9873, 0.1861, 0.5941], ["Hf", 0.5567, 0.005, 0.7093], ["O", 0.4837, 0.6527, 0.1145], ["Be", 0.0495, 0.3266, 0.1363], ["Hf", 0.2418, 0.336, 0.5895], ["O", 0.255, 0.0776, 0.9076], ["N", 0.2206, 0.5659, 0.3097], ["Hf", 0.2205, 0.6826, 0.7087], ["O", 0.0244, 0.9582, 0.3836], ["N", 0.0071, 0.0511, 0.637], ["N", 0.2593, 0.9826, 0.4383], ["O", 0.839, 0.1554, 0.8762], ["Hf", 0.2516, 0.1456, 0.0714], ["Be", 0.6463, 0.1941, 0.225], ["O", 0.9194, 0.2455, 0.1122], ["O", 0.8451, 0.8386, 0.7649], ["O", 0.7824, 0.5827, 0.1915], ["O", 0.4993, 0.0568, 0.472], ["O", 0.5812, 0.6402, 0.8976], ["Be", 0.5059, 0.5612, 0.2135], ["Hf", 0.4783, 0.34, 0.0631], ["Hf", 0.5224, 0.456, 0.5667], ["Be", 0.5753, 0.1345, 0.9809], ["Be", 0.6808, 0.3176, 0.3842], ["O", 0.1128, 0.4486, 0.5036], ["Hf", 0.1733, 0.0586, 0.7504], ["N", 0.6842, 0.795, 0.04], ["Be", 0.4071, 0.4415, 0.7698], ["Hf", 0.8113, 0.4155, 0.1216], ["O", 0.3763, 0.7238, 0.7705], ["N", 0.6186, 0.8592, 0.608], ["Be", 0.3664, 0.0367, 0.5325], ["N", 0.1788, 0.0395, 0.2058], ["Hf", 0.3478, 0.6428, 0.419], ["O", 0.0211, 0.6942, 0.0303], ["N", 0.2139, 0.7064, 0.5227], ["O", 0.498, 0.6403, 0.5499], ["Hf", 0.7996, 0.7712, 0.5836], ["N", 0.7158, 0.7211, 0.4293], ["Hf", 0.844, 0.7131, 0.0782], ["O", 0.1146, 0.3101, 0.2777], ["Be", 0.5705, 0.6912, 0.4269], ["N", 0.5339, 0.8765, 0.8347], ["Be", 0.8816, 0.2398, 0.9711], ["Be", 0.8152, 0.7045, 0.8046], ["O", 0.9135, 0.5203, 0.4261], ["O", 0.6097, 0.9097, 0.2596], ["O", 0.9812, 0.7535, 0.5351], ["N", 0.7946, 0.3438, 0.2915], ["Hf", 0.123, 0.8845, 0.5342], ["Be", 0.3649, 0.65, 0.0321], ["O", 0.3394, 0.2627, 0.1717], ["O", 0.2714, 0.4988, 0.7289], ["O", 0.5564, 0.5761, 0.3407], ["O", 0.8506, 0.3733, 0.941], ["O", 0.0736, 0.716, 0.8089], ["Be", 0.6204, 0.8905, 0.947], ["Hf", 0.6873, 0.4964, 0.8515], ["O", 0.7559, 0.1075, 0.2353], ["N", 0.3191, 0.2345, 0.4244], ["O", 0.642, 0.4451, 0.0264], ["Hf", 0.0515, 0.8802, 0.2199], ["Hf", 0.1317, 0.605, 0.1442], ["O", 0.423, 0.331, 0.6606], ["Be", 0.3097, 0.8399, 0.1076], ["Be", 0.4642, 0.1818, 0.4086], ["Be", 0.015, 0.6366, 0.9038], ["N", 0.737, 0.6422, 0.699], ["O", 0.0161, 0.7091, 0.2828], ["O", 0.7986, 0.9708, 0.4612], ["O", 0.0973, 0.2295, 0.517], ["Hf", 0.6313, 0.9293, 0.4391], ["O", 0.6191, 0.2258, 0.0934], ["O", 0.3667, 0.4643, 0.4673], ["Be", 0.5847, 0.6919, 0.0235], ["Hf", 0.8843, 0.0147, 0.7701], ["O", 0.0507, 0.4996, 0.87], ["Be", 0.9073, 0.0344, 0.4078], ["Hf", 0.2096, 0.4185, 0.9066], ["O", 0.0403, 0.9694, 0.862], ["N", 0.845, 0.6059, 0.9117], ["O", 0.8885, 0.2858, 0.5715], ["Hf", 0.3873, 0.1996, 0.8162], ["O", 0.4444, 0.4422, 0.2085], ["N", 0.6831, 0.4075, 0.4979], ["N", 0.3963, 0.3709, 0.8992], ["O", 0.3806, 0.9153, 0.1991], ["N", 0.3752, 0.0628, 0.6797], ["O", 0.5762, 0.1668, 0.8343], ["O", 0.7178, 0.3415, 0.7394], ["N", 0.2573, 0.551, 0.0246], ["Be", 0.4059, 0.8174, 0.8704], ["Be", 0.714, 0.1988, 0.7857], ["Be", 0.765, 0.3454, 0.6089], ["Hf", 0.7315, 0.958, 0.1375], ["N", 0.2056, 0.2522, 0.7486], ["O", 0.4313, 0.1586, 0.0015], ["O", 0.7265, 0.0841, 0.6946], ["O", 0.1434, 0.2886, 0.0287], ["N", 0.8969, 0.8853, 0.1337], ["N", 0.1859, 0.8761, 0.701], ["O", 0.5765, 0.2359, 0.3404], ["Be", 0.4857, 0.8517, 0.2581], ["Be", 0.8601, 0.2021, 0.2431], ["O", 0.4673, 0.7825, 0.3766], ["Hf", 0.0678, 0.6194, 0.4316], ["Be", 0.9226, 0.4795, 0.9014], ["Hf", 0.7441, 0.5524, 0.37], ["Hf", 0.1535, 0.1304, 0.369], ["Hf", 0.5581, 0.713, 0.7222], ["Hf", 0.9725, 0.3458, 0.4201], ["Hf", 0.296, 0.3803, 0.3047], ["O", 0.9986, 0.4634, 0.1361], ["O", 0.3501, 0.7869, 0.9899]]}, "run_times": ["r²SCAN and HSE06 on the channel's crystal in our DFT code (4 atoms): 11 s on 16 vCPUs (Intel Xeon).", "melt, quench and vibrations of the glass with PET-MAD, 6 runs (120 atoms): 2,384 to 2,789 s each on 4 vCPUs (AMD EPYC).", "r²SCAN relaxation of the glass in our DFT code, 6 runs (120 atoms): 161 to 2,088 s each on 16 vCPUs (AMD EPYC, Intel Xeon).", "levels of the glass in our DFT code, once with HSE06 and twice with dielectric-dependent PBE0, 6 runs (120 atoms): 482 to 999 s each on 16 vCPUs (AMD EPYC, Intel Xeon).", "melt and quench of the insulator on the channel with PET-MAD, 10 runs (305 atoms): 638 to 2,749 s each on 16 vCPUs (AMD EPYC, Intel Xeon).", "r²SCAN relaxation of the stack in our DFT code, 10 runs (395 atoms): 361 to 945 s each on 16 vCPUs (AMD EPYC, Intel Xeon)."]}